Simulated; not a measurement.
{"formula": "SrCoRuO5", "space_group": "C2/c", "property": "Mössbauer parameters", "of": {"nucleus": "99Ru"}, "method": {"name": "r²SCAN", "program": "dft", "known_error": "In our tests its isomer shifts missed 11 measured ones by 0.06 mm/s on average, of a range of 1.9."}, "notes": ["The parameters are for atoms at rest. Velocities are for the γ ray of 89.4 keV. They are calculated without the U, on the structure and in the magnetic order that r²SCAN+U gave. The coupling is eQVzz, for the excited level's tabulated quadrupole moment Q of +231 mb (Stone, IAEA, INDC(NDS)-0833, 2021).", "The hyperfine field rests on the calculated magnetic order, leaves out its orbital and dipolar parts, which can be as large, and isn't given as a value. In our tests on two oxides, with parallel spins, it was 0.9 and 2.9 times the measured one.", "The isomer shift is against Ru metal, from the density at the nucleus by a straight line that is fitted to the measured shifts of 11 sites. Four of those are complex ions, which we calculated in salts of our own choice. We haven't compared this nucleus's calculated couplings with measured ones.", "The gradients are those of the magnetic state, whose order, uneven filling of the orbitals or slight distortion can give a site a gradient or an asymmetry that the structure's symmetry forbids.", "The gradient at Ru depends on how its open d shell is filled, which spin–orbit coupling, left out here, can change. In our tests on four salts of Fe with nearly degenerate d orbitals, the splittings were mostly 1.6 to 3 times too large.", "The remaining notes are on the crystal's structure and ground state.", "r²SCAN+U can choose the wrong magnetic order, or give one to a crystal that really has none."], "caution": "The crystal's structure or ground state is in some doubt; see the notes after the results.", "structure": {"cell": {"a": 6.588, "b": 9.244, "c": 7.278, "beta": 111.84}, "sites": [["Sr", "4e", 0, 0.3326, 0.25], ["Co", "4e", 0, 0.6835, 0.25], ["Ru", "4a", 0, 0, 0], ["O", "4e", 0, 0.0677, 0.25], ["O", "8f", 0.094, 0.1935, 0.598], ["O", "8f", 0.1954, 0.4408, 0.9267]], "relaxed_in": "r²SCAN+U (U = 2.3 eV on Co)", "starting_structure": "a calculated one from the Alexandria database"}, "values": {"sites": {"Ru": {"isomer_shift_mm_per_s": 0.06, "quadrupole_coupling_mm_per_s": -0.25, "Vzz_1e21_V_per_m2": -3.19, "asymmetry": 0.28, "Vzz_axis": "at 24° to its shortest bond (to O)", "contact_hyperfine_field_T": null}}}, "ground_state": {"method": "r²SCAN+U", "program": "dft", "energy_above_hull_meV_per_atom": 37, "magnetic_order": "ferrimagnetic"}, "notes_on_the_results": {"notes": ["At Ru the calculation gives a contact hyperfine field of +48.0 T, counted as positive along the crystal's net spin moment.", "By Löwdin's projections, Ru's d orbitals hold 5.94 electrons, and dxy + dx²−y² − (dxz + dyz)/2 − dz² is −0.02, with z along the axis of Vzz. These counts move charge from anions to cations, so they compare only between sites with like neighbours, and to about 0.03 electron. A positive imbalance makes Vzz more positive, but uneven p orbitals, which aren't counted, often outweigh it.", "The remaining notes are on the crystal's structure and ground state.", "The electrons with a U may settle in several states, and this is the lowest that a search found in this cell.", "The crystal has moments on Ru, which has no U, and in our tests on such compounds the gap in r²SCAN+U was typically a third of HSE06's.", "The ground state leaves out spin–orbit coupling, which is strong on Ru, and can change or remove the moments, and with them the order and any gap."]}, "run_times": {"this_property": ["r²SCAN single point (16 atoms, 48 k-points, spin-polarised): 31 s on 4 vCPUs (AMD EPYC).", "r²SCAN single point, 2 runs (16 atoms, 192 k-points, spin-polarised): 36 s each on 16 vCPUs (AMD EPYC).", "r²SCAN single point with electric field gradients (16 atoms, 192 k-points, spin-polarised): 28 s on 16 vCPUs (AMD EPYC).", "Together these used 29 vCPU-minutes."]}}